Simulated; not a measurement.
{"formula": "Ca2ZnAl3", "space_group": "Cm", "property": "surface energy and work function", "of": {"face": "(0 0 1)", "terminations": ["CaAl, with Al at 1.06 Å beneath it as cut", "Ca, with Zn at 0.13 Å beneath it as cut"]}, "method": {"name": "r²SCAN on a slab", "program": "dft", "known_error": "In our r²SCAN tests, work functions were 0.2 eV too low on average and up to 0.7 (37 faces of 16 crystals), and five elements' mean surface energies within 21% of measurement; compounds' are untested."}, "notes": ["The surface stress is rough: in our test on one face of a metal, it went from 0.8 to 1.9 N/m with the mesh and the thickness.", "The cut breaks 16.4 Ca–Al (3.25 to 3.33 Å), 12.3 Ca–Ca (3.77 to 3.89 Å), 8.2 Ca–Zn (3.37 Å) and 4.1 Zn–Al (2.66 Å) bonds per nm², for the two new faces together.", "The slab's two sides differ, so its energy and stress are their means, and any pair of numbers is in the order of the terminations.", "The slab is bare and stoichiometric. A learned potential (PET-OMat) chose its cut and starting positions, from which r²SCAN relaxed it, with its middle held. A reconstruction may have been missed, and no other thickness was tried."], "values": {"mean_surface_energy_J_per_m2": 0.74, "work_function_eV": [3.1, 2.63], "mean_tensile_surface_stress_averaged_over_directions_N_per_m": 0.0, "outer_atoms_move_out_from_slab_middle_A": [{"Ca": -0.03, "Al": -0.19}, {"Ca": -0.05}]}, "structure": {"cell": {"a": 10.722, "b": 4.548, "c": 7.443, "beta": 133.29}, "sites": [["Ca", "2a", 0, 0, 0], ["Ca", "2a", 0.095, 0, 0.5967], ["Zn", "2a", 0.3821, 0, 0.5723], ["Al", "2a", 0.3857, 0, 0.2001], ["Al", "2a", 0.7037, 0, 0.01], ["Al", "2a", 0.714, 0, 0.4002]], "relaxed_in": "r²SCAN", "starting_structure": "a calculated one from the Alexandria database", "slab": {"atoms": 18, "thickness_A": 16.3, "surface_cell": {"a": 4.55, "b": 5.82, "gamma": 113.0}}}, "ground_state": {"method": "r²SCAN", "program": "dft", "energy_above_hull_meV_per_atom": 13, "magnetic_order": "none"}, "run_times": {"this_property": ["The learned potential PET-OMat, first guess at the structure, which DFT may not use (6 atoms): 16 s on 4 vCPUs (AMD EPYC).", "The learned potential PET-OMat, screening and relaxations of candidate slabs, 3 runs (at most 112 atoms): from 25 s (1 face) to 2.9 min (16 faces) on 16 vCPUs (Intel Xeon), summing to 4.0 min.", "r²SCAN relaxation in a fixed cell, 3 runs (cell with vacuum): from 10 s (18 atoms, 64 k-points, 4 steps) to 23 s (30 atoms, 25 k-points, 5 steps) on 16 vCPUs (AMD EPYC), summing to 47 s.", "r²SCAN single point, 6 runs: from 13 s (18 atoms, 144 k-points, cell with vacuum) to 25 s (6 atoms, 12×12×12 k-mesh) on 16 vCPUs, summing to 1.9 min.", "Together these used 1.8 vCPU-hours.", "These runs were for 3 cuts of its faces together."]}}